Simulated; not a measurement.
{"formula": "Pb8Zr5Ti3O24", "space_group": "Pm", "property": "relaxed structure and formation energy", "method": {"name": "r²SCAN", "program": "dft", "known_error": "On oxides and halides in our tests, it missed measured formation enthalpies by 0.07 eV per atom and volumes by 1% on average. Its competing phases and elements may have used any of our builds. Put on one zero, their energies agreed within 0.13 meV per atom in nine of ten, but about one magnetic run in fifty ended in another state."}, "notes": ["A learned potential took the relaxation's first steps, and DFT finished it. No distortion of lower symmetry was looked for, except any that an order of spins or orbitals brings, so the crystal may be unstable against one.", "The values with spin–orbit coupling rest on a further run, with no atom moved. All the others leave it out. In our tests on four compounds of Pb, formation energies lay 0.12 eV per atom below measured enthalpies on average without the coupling, and 0.03 below with it.", "The hull is built from a list of measured and predicted phases of these elements, in the same method. Most of those were relaxed by a learned potential and then loosely by DFT, which in a few left the potential's cell as it was.", "In our tests the cohesive energies of 22 transition metals missed by 0.4 eV per atom on average, and a compound carries its elements' errors in proportion.", "Without spin–orbit coupling, which lowers free atoms of Tl, Pb, Bi and Po, the cohesive energy is too high.", "A label such as Pb1 counts that element's sites, in the structure's order.", "The formation energy is relative to fcc Pb, ω-Zr (lower in r²SCAN than its usual form), ω-Ti (lower in r²SCAN than its usual form) and O₂ molecules.", "Our list of phases has no other structure of this formula, so none was compared.", "The gap in r²SCAN is typically 20 to 30% too narrow, by our tests.", "With spin–orbit coupling a gap in r²SCAN is usually too narrow, so it needn't be nearer the real one than the gap without."], "caution": "Some of these results are doubtful; see the notes after them.", "structure": {"cell": {"a": 8.186, "b": 8.097, "c": 8.428, "beta": 91}, "sites": [["Pb", "2c", 0, 0.2483, 0], ["Pb", "2c", 0.035, 0.2499, 0.53], ["Pb", "2c", 0.487, 0.251, 0.5117], ["Pb", "2c", 0.5142, 0.2606, 0.0222], ["Zr", "1a", 0.2794, 0, 0.2342], ["Zr", "1a", 0.7714, 0, 0.7322], ["Zr", "1a", 0.7816, 0, 0.2421], ["Zr", "1b", 0.7731, 0.5, 0.7322], ["Zr", "1b", 0.7842, 0.5, 0.2432], ["Ti", "1a", 0.2805, 0, 0.7485], ["Ti", "1b", 0.2737, 0.5, 0.2426], ["Ti", "1b", 0.2797, 0.5, 0.7532], ["O", "1a", 0.0356, 0, 0.2171], ["O", "1a", 0.0538, 0, 0.6993], ["O", "1a", 0.2778, 0, 0.9596], ["O", "1a", 0.3065, 0, 0.4713], ["O", "1a", 0.5244, 0, 0.7214], ["O", "1a", 0.5343, 0, 0.1887], ["O", "1a", 0.7831, 0, 0.4779], ["O", "1a", 0.8152, 0, 0.9694], ["O", "1b", 0.0485, 0.5, 0.2211], ["O", "1b", 0.0538, 0.5, 0.7019], ["O", "1b", 0.2849, 0.5, 0.9615], ["O", "1b", 0.3024, 0.5, 0.4564], ["O", "1b", 0.5241, 0.5, 0.7171], ["O", "1b", 0.533, 0.5, 0.1964], ["O", "1b", 0.7887, 0.5, 0.4784], ["O", "1b", 0.8102, 0.5, 0.9712], ["O", "2c", 0.2869, 0.2515, 0.7074], ["O", "2c", 0.302, 0.2596, 0.2118], ["O", "2c", 0.7871, 0.2508, 0.196], ["O", "2c", 0.8184, 0.2501, 0.7211]], "relaxed_in": "r²SCAN", "before_relaxation": {"source": "a calculated one from the Open Quantum Materials Database", "space_group": "Pm", "cell": {"a": 8.184, "b": 8.13, "c": 8.353, "beta": 90.89}, "sites": [["Pb", "2c", 0, 0.249, 0], ["Pb", "2c", 0.0284, 0.2505, 0.5238], ["Pb", "2c", 0.4856, 0.2532, 0.5124], ["Pb", "2c", 0.504, 0.2595, 0.0163], ["Zr", "1a", 0.2728, 0, 0.2387], ["Zr", "1a", 0.7647, 0, 0.7358], ["Zr", "1a", 0.7719, 0, 0.2415], ["Zr", "1b", 0.7668, 0.5, 0.7356], ["Zr", "1b", 0.7745, 0.5, 0.2419], ["Ti", "1a", 0.2716, 0, 0.7469], ["Ti", "1b", 0.269, 0.5, 0.2451], ["Ti", "1b", 0.2703, 0.5, 0.7528], ["O", "1a", 0.0277, 0, 0.2393], ["O", "1a", 0.0436, 0, 0.6913], ["O", "1a", 0.2564, 0, 0.9653], ["O", "1a", 0.3094, 0, 0.4805], ["O", "1a", 0.5162, 0, 0.7409], ["O", "1a", 0.5249, 0, 0.1791], ["O", "1a", 0.7585, 0, 0.4812], ["O", "1a", 0.8215, 0, 0.9749], ["O", "1b", 0.0408, 0.5, 0.2337], ["O", "1b", 0.0438, 0.5, 0.6987], ["O", "1b", 0.269, 0.5, 0.9688], ["O", "1b", 0.3004, 0.5, 0.4659], ["O", "1b", 0.516, 0.5, 0.7284], ["O", "1b", 0.5222, 0.5, 0.1962], ["O", "1b", 0.7725, 0.5, 0.4815], ["O", "1b", 0.8112, 0.5, 0.9765], ["O", "2c", 0.2776, 0.2515, 0.7123], ["O", "2c", 0.2944, 0.259, 0.2186], ["O", "2c", 0.7764, 0.2506, 0.1964], ["O", "2c", 0.8123, 0.25, 0.7259]]}}, "values": {"formation_energy_eV_per_atom": -2.634, "energy_above_hull_meV_per_atom": 35, "cohesive_energy_eV_per_atom": 5.96, "band_gap_eV": 2.95, "density_g_per_cm3": 7.85, "volume_Å3_per_atom": 13.96, "magnetic_order": "none", "formation_energy_with_spin_orbit_eV_per_atom": -2.571, "band_gap_with_spin_orbit_eV": 2.78, "dimensions_of_bonding": 3, "is_polar": true, "nearest_neighbours_Å": {"Ti–O": 1.76, "Zr–O": 1.98, "Pb–O": 2.35}, "neighbours": {"Pb1, Pb3 and Pb4": "6 O at 2.35 to 2.92 Å [more O from 3.03 Å]", "Pb2": "6 O (4 at 2.42 to 2.53 and 2 at 2.88 to 2.92 Å) [2 more O at 3.05 Å]", "Zr1, Zr2, Zr3, Zr4 and Zr5": "6 O at 1.98 to 2.33 Å [ZrO₆ octahedron, uneven bonds, angles 76 to 102°]", "Ti1 and Ti3": "6 O (5 at 1.76 to 2.07 and 1 at 2.35 to 2.51 Å) [TiO₆ octahedron, uneven bonds, angles 76 to 104°]", "Ti2": "6 O at 1.81 to 2.37 Å [TiO₆ octahedron, uneven bonds, angles 76 to 102°]", "O1 and O6": "2 Zr at 2.00 to 2.13 Å (157 to 170° apart) and 2 Pb at 2.54 to 2.73 Å", "O2 and O10": "1 Ti at 1.89 Å, 1 Zr at 2.32 to 2.33 Å and 2 Pb at 2.48 to 2.49 Å", "O3 and O9": "1 Ti at 1.78 to 1.85 Å, 1 Zr at 2.17 to 2.31 Å (Ti–O–Zr 169 to 179°) and 2 Pb at 2.78 to 2.91 Å", "O4 and O14": "1 Zr at 2.01 to 2.09 Å, 1 Ti at 2.16 to 2.35 Å and 2 Pb at 2.43 to 2.53 Å", "O5 and O13": "1 Ti at 2.01 to 2.03 Å, 1 Zr at 2.02 to 2.04 Å (Ti–O–Zr 168 to 171°) and 2 Pb at 2.67 to 2.71 Å", "O7 and O15": "2 Zr at 1.98 to 2.15 Å (176 to 177° apart) and 2 Pb at 2.88 to 2.92 Å", "O8 and O16": "2 Zr (1 at 2.03 and 1 at 2.31 to 2.32 Å) and 2 Pb at 2.53 to 2.57 Å", "O11 and O12": "2 Ti (1 at 1.76 to 1.81 and 1 at 2.37 to 2.51 Å) and 2 Pb at 2.56 to 2.74 Å", "O17": "2 Ti at 2.05 and 2.07 Å (159° apart) and 2 Pb at 2.35 and 2.53 Å", "O18": "1 Ti at 1.98 Å, 1 Zr at 2.12 Å (Ti–O–Zr 163°) and 2 Pb at 2.38 and 2.92 Å", "O19": "2 Zr at 2.06 and 2.07 Å (158° apart) and 2 Pb at 2.42 and 2.65 Å", "O20": "2 Zr at 2.06 Å (158° apart) and 2 Pb at 2.42 and 2.76 Å"}, "shortest_distances_of_other_pairs_Å": {"Pb–Ti": 3.33, "Pb–Zr": 3.39, "Pb–Pb": 3.71}, "lowest_mixture_of_other_formulas": [{"formula": "ZrO2", "space_group": "P2_1/c", "share_of_atoms": 0.375, "formation_energy_eV_per_atom": -3.742, "structure_is_from": "the Materials Project"}, {"formula": "PbTiO3", "space_group": "P4mm", "share_of_atoms": 0.375, "formation_energy_eV_per_atom": -2.544, "structure_is_from": "the Materials Project"}, {"formula": "PbO", "space_group": "P4/nmm", "share_of_atoms": 0.25, "formation_energy_eV_per_atom": -1.248, "structure_is_from": "the Materials Project"}], "energy_above_that_mixture_meV_per_atom": 35}, "notes_on_the_results": {"notes": ["Through its 6 O, each Pb shares faces with 0 to 2 Zr and 0 to 2 Ti, edges with 2 Pb, 0 to 2 Zr and 0 to 2 Ti, and corners with 2 Pb (Pb–O–Pb 99 to 103°), 0 to 2 Zr and 0 to 2 Ti. Through its 6 O, Zr1 shares faces with 2 Pb, edges with 2 Pb, and corners with 2 Pb, 2 Zr (Zr–O–Zr 157 to 170°) and 4 Ti. Through their 6 O, Zr2, Zr4 and Zr5 each share faces with 2 Pb, edges with 2 Pb, and corners with 2 Pb, 4 Zr (Zr–O–Zr 158 to 177°) and 2 Ti. Through its 6 O, Zr3 shares faces with 2 Pb, edges with 2 Pb, and corners with 2 Pb and 6 Zr (Zr–O–Zr 157 to 177°). Through their 6 O, Ti1 and Ti2 each share faces with 2 Pb, edges with 2 Pb, and corners with 2 Pb, 4 Zr and 2 Ti (Ti–O–Ti 159 to 176°). Through its 6 O, Ti3 shares faces with 2 Pb, edges with 2 Pb, and corners with 2 Pb, 2 Zr and 4 Ti (Ti–O–Ti 159 to 176°).", "No moments survive from a start with parallel spins.", "Whether the band gap is direct is left open, since the calculated cell is nearly 4 copies of a smaller one, whose bands it folds together.", "Its band edges weren't searched for again with spin–orbit coupling, so its gap with that may be too wide."]}, "run_times": {"relaxation_and_ground_state": ["The learned potential PET-MAD, first guess at the structure, which DFT may not use (40 atoms): 15 s on 4 vCPUs (Intel Xeon).", "r²SCAN single point, 2 runs (40 atoms): 31 s (3×3×3 k-mesh, spin-polarised) and 37 s (90 k-points) on 16 vCPUs (AMD EPYC).", "r²SCAN single point (40 atoms, 16 k-points): 32 s on 4 vCPUs (AMD EPYC).", "r²SCAN relaxation (40 atoms, 3×3×3 k-mesh, 6 steps): 34 s on 16 vCPUs (AMD EPYC).", "r²SCAN single point with band energies, 2 runs (40 atoms, 3×3×3 k-mesh): 22 s (bands at 5 k-points) and 48 s (bands at 53 k-points) on 16 vCPUs (AMD EPYC).", "r²SCAN+SOC single point with band energies (40 atoms, 16 k-points, bands at 10 k-points): 72 s on 16 vCPUs (AMD EPYC).", "Together these used 68 vCPU-minutes."]}}